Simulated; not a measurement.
{"formula": "Rb2CoF5", "space_group": "Pmmm", "property": "Bader charges", "method": {"name": "r²SCAN+U (U = 2.3 eV on Co), with Bader's analysis of the density", "program": "our DFT code", "known_error": "In our tests on over 100 crystals, our DFT code's and VASP's mean charges of an element differed by 0.01 e in the median, and by about 0.3 e at most, in perchlorates, where our DFT code's match a calculation with all the electrons."}, "notes": ["A Bader charge is not an oxidation state: in a salt it's usually smaller, and in an alloy it also counts how the atoms share the space.", "Our own script averages the atoms' charges, and gives any maximum of the density on a bond between two like atoms of a non-metal or metalloid to those atoms.", "The remaining notes are on the crystal's structure and ground state.", "In our tests on five chlorides and bromides, the gap in r²SCAN with a U was up to 1.5 eV too narrow. We have tested no fluoride, whose gap may be several eV too narrow.", "r²SCAN+U can choose the wrong magnetic order, or give one to a crystal that really has none.", "With a U, an order of the d orbitals can distort a crystal far more than it really does."], "values": {"mean_charges_e": {"Rb": 0.92, "Co": 1.97, "F": -0.76}, "mean_basin_volumes_Å3": {"Rb": 25.2, "Co": 7.1, "F": 15.4}}, "structure": {"cell": {"a": 3.946, "b": 6.106, "c": 6.199}, "sites": [["Rb", "1a", 0, 0, 0], ["Rb", "1g", 0, 0.5, 0.5], ["Co", "1d", 0.5, 0, 0.5], ["F", "1c", 0, 0, 0.5], ["F", "4v", 0.5, 0.2156, 0.2813]], "relaxed_in": "r²SCAN+U (U = 2.3 eV on Co)", "starting_structure": "a calculated one from the Alexandria database"}, "ground_state": {"method": "r²SCAN+U", "program": "our DFT code", "energy_above_hull_meV_per_atom": 0, "magnetic_order": "antiferromagnetic"}, "notes_on_the_results": {"notes": ["The basins leave out 10% of the cell, where the density is under 0.001 electrons per bohr³.", "The remaining notes are on the crystal's structure and ground state.", "The crystal's structure is within 0.1 Å of space group P4/mmm.", "The crystal's relaxation began in space group P4/mmm with 8 atoms in the primitive cell, and didn't keep that symmetry."]}, "run_times": {"this_property": ["Our DFT code, r²SCAN+U single point with Bader charges (16 atoms, 5×5×5 k-mesh, spin-polarised): 17 s on 16 vCPUs (Intel Xeon)."]}}